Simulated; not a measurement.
{"step": "Ir(acac)3* + H* → Ir(acac)2* + Hacac*", "abbreviations": {"Hacac": "acetylacetone (enol), C5H8O2", "acac": "acetylacetonate, C5H7O2"}, "face": "Ir(111)", "about": "Part of a network of reactions for the thermal atomic layer deposition of Ir on itself. The slab was cut from the crystal at rev-vdW-DF2's lattice (a = 3.859 Å), and is 11.1 Å thick, with its lowest 67% of atoms held. In rev-vdW-DF2's tests of this slab with Cl, CO and an adatom, a finer k-mesh than the energies' moved an energy of adsorption by up to 0.02 eV (1.0%), a wider cell (where the site was the same) by 0.05 eV (2.3%), and more held layers by 0.06 eV (2.9%), where the percentages are of those energies' mean size.", "method": "Plane-wave PAW DFT in our DFT code. rev-vdW-DF2 made the structures and vibrations, from starts that learned potentials proposed, and r²SCAN+rVV10, optB88-vdW and RPBE are single points on those structures. optB88-vdW is close kin to rev-vdW-DF2, so their agreement shows little, and RPBE has no dispersion, so it binds large fragments too weakly. A star marks what is adsorbed. Each fragment is alone in its cell on a clean face, where a film that grows is crowded and rough. Energies are electronic, with no zero-point energy unless they say so. The slab is Ir150, with its lowest 100 atoms held, in a cell of 1.61 nm² by 32.5 Å, with a dipole correction. Its k-mesh is 2×2 shifted for structures and 3×3 shifted for energies, which are extrapolated from a Gaussian smearing of 0.2 eV. Each energy had a search for lower electronic states. rev-vdW-DF2's also tested for a magnet, and the other methods have spin only where it found one. Wavenumbers are with the slab held still, so by the reduced mass the stretch of a bond to one of its atoms is too low, by up to about half where that atom is much the lighter. Reactants and products are each at their lowest found, and apart, from runs that aren't among those timed here. For a metal complex that any cycle doses, a whole silane, H2, O2, O3 and N2O, that is only among the forms in which it lands from the gas. Atoms count as bonded within 1.22 times the sum of their covalent radii plus 0.1 Å, and hollows of different stacking aren't told apart.", "search": "The learned potential PET-MAD began 64 scans, and refined the lowest. Another learned potential climbed from 32 copies of the lowest tops. A second search began from a low pose of Ir(acac)3* that DFT had relaxed. DFT tried 1 of the lowest paths, and a lower one may exist. Moves between sites and conformers are taken to be faster than the step. One calculator jumped between all these structures, which is the likely cause of any warning on its trajectory's energy.", "known_errors": ["Against 15 barriers of small molecules on Ru, Rh, Ir and NiAl, derived from measurements (three are those of functionals that match molecular beams, one of them RPBE), the mean absolute error was 0.41 eV (46% of the mean size) in rev-vdW-DF2, 0.50 (55%) in r²SCAN+rVV10, 0.35 (39%) in optB88-vdW and 0.16 (18%) in RPBE. On average rev-vdW-DF2 put the 7 from the gas 0.56 eV (77%) too low, the 5 splittings on the surface 0.29 eV (31%) too low and the 3 recombinations 0.28 eV (22%) too high. In rev-vdW-DF2, 29 differences between them of over 0.2 eV (0.87 on average) were 58% off, and 86% had the right sign. So rev-vdW-DF2 missed our pass mark (0.2 eV and 25%, with differences under 50% off and 85% right in sign). RPBE met it. Trends between faces are barely tested. No measured case had a halogen, a precursor or a large ligand, or was on Mo or a silicide.", "In all 26 whole reactions that were checked against tabulated enthalpies (of metal halides, carbonyls and RuO₄), all four methods put the way from the gaseous precursor to the film too far uphill, by a mean 1.6 to 1.9 eV a molecule (47% to 57% of the mean size). Their spread doesn't show this error, and how it's shared among the steps is unknown.", "A random 162 steps were searched again on PET-MAD alone, about three times as hard and from another seed. In rev-vdW-DF2 its top was over 0.1 eV lower (about 14% of a typical barrier) in 24, and that much higher in 11. Only 10 of the lower ones were converged saddles that lead to the products, and those were at most 0.5 eV lower.", "As a test of the program alone, VASP made r²SCAN+rVV10 single points on the same structures for 1099 steps of smaller fragments without spin. Its barriers differed from our DFT code's by a mean 0.004 eV (0.6% of their mean size), and by at most 0.03."], "outcome": "On the lowest proposed path DFT couldn't converge this step's saddle, so the barrier is only an estimate, which may be too high or too low. The top is no stationary point: DFT relaxed it with its reacting coordinates held where PET-MAD's path was highest, and with springs on any other bond within the adsorbate that was about to part. Its distances from the slab were held too, as a first relaxation slid away from that point or was otherwise unsound. ", "reaction_energy_eV": {"rev-vdW-DF2": -0.9, "r²SCAN+rVV10": -1.02, "optB88-vdW": -0.87, "RPBE": -0.32, "range": "0.70 eV, 90% of their mean size (0.15 eV without RPBE)", "signs": "agree"}, "in_rev-vdW-DF2": {"apart": {"Ir(acac)3*": "C to 1 Ir (×4); O to 1 Ir (×2)", "H*": "H to 1 Ir", "Ir(acac)2*": "Ir to 1 Ir; C to 1 Ir (×2)", "Hacac*": "O to 1 Ir (×2); C to 1 Ir (×2)"}, "at_the_top": {"bonds_to_the_slab_Å": {"Ir1–Ir(s)": [2.5, 2.75, 2.77], "C8–Ir(s)": [2.19], "C10–Ir(s)": [2.11], "O15–Ir(s)": [2.15], "C34–Ir(s)": [2.36], "O35–Ir(s)": [2.08], "C36–Ir(s)": [2.4], "C38–Ir(s)": [2.11], "O43–Ir(s)": [2.19], "H44–Ir(s)": [1.63]}, "own_bonds_Å": {"C2–C6": 1.5, "Ir1–O7": 2.09, "C6–O7": 1.27, "C6–C8": 1.46, "C8–C10": 1.52, "C10–C11": 1.51, "Ir1–O15": 2.02, "C10–O15": 1.45, "C16–C20": 1.5, "Ir1–O21": 2.05, "C20–O21": 1.28, "C20–C22": 1.4, "C22–C24": 1.39, "C24–C25": 1.5, "Ir1–O29": 2.06, "C24–O29": 1.29, "C30–C34": 1.51, "C34–O35": 1.29, "C34–C36": 1.46, "C36–C38": 1.5, "C38–C39": 1.52, "C38–O43": 1.35}, "bader_charge_e": -0.71, "bader_charges_e": {"Ir1": 0.99, "C2": 0.0, "C6": 0.8, "O7": -1.03, "C8": -0.13, "C10": 0.34, "C11": 0.03, "O15": -0.86, "C16": 0.03, "C20": 0.77, "O21": -1.04, "C22": -0.04, "C24": 0.7, "C25": -0.0, "O29": -1.05, "C30": 0.01, "C34": 0.72, "O35": -1.01, "C36": -0.14, "C38": 0.53, "C39": 0.02, "O43": -0.96}, "work_function_eV": {"clean": 5.75, "with_it": 4.17}, "d_band_centre_of_the_bonded_atoms_when_clean_eV": -2.13, "largest_move_of_a_slab_atom_Å": 0.26, "wavenumbers_cm-1": "28 34 58 61 62 68 68 75 78 95 115 121 126 132 147 155 160 167 177 187 196 198 217 222 233 242 253 254 257 268 276 286 311 316 339 374 385 395 399 410 422 440 449 463 515 521 543 577 578 592 606 607 631 642 678 687 747 749 765 835 837 884 914 927 934 941 969 969 979 983 991 998 998 1004 1009 1013 1036 1094 1096 1135 1138 1174 1175 1175 1262 1281 1322 1328 1331 1333 1337 1339 1343 1367 1380 1393 1401 1405 1408 1410 1411 1416 1419 1422 1422 1426 1432 1488 1508 1537 1820 2610 2862 2903 2904 2912 2920 2950 2968 2977 2988 2989 2990 3019 3019 3019 3033 3041 3044 3048 3057 3106"}}, "notes": ["Ir(acac)3* is taken as it lands from the gas, with no full bond from its Ir to the slab. A form with one may be much lower, and may be the one in which it lands on another face.", "Whatever has over nine atoms other than H is in a wider cell than the rest. Each energy is taken against its own cell's clean slab."], "run_times": ["a search for a fragment's poses with the learned potential PET-MAD (193 atoms): 1,381 s on 16 vCPUs (AMD EPYC).", "a search for a step's saddles with the learned potential PET-MAD, 2 runs (194 atoms): 7,730 to 8,028 s each on 16 vCPUs (AMD EPYC, Intel Xeon).", "rev-vdW-DF2 search for a saddle and its ends in our DFT code, with the learned potential PET-MAD choosing the steps, 2 runs (194 atoms): 13,066 to 21,144 s each on 16 vCPUs (AMD EPYC).", "rev-vdW-DF2 relaxation of a slab in our DFT code (150 atoms): 177 s on 16 vCPUs (AMD EPYC).", "a run of our DFT code that needed more memory, 3 runs (150 to 194 atoms): 257 to 458 s each on 16 vCPUs (AMD EPYC).", "rev-vdW-DF2 single point on a slab in our DFT code, with a search for lower electronic states, 2 runs (150 to 194 atoms): 979 to 1,423 s each on 32 vCPUs (AMD EPYC).", "r²SCAN+rVV10 single point on a slab in our DFT code, with a search for lower electronic states, 2 runs (150 to 194 atoms): 796 to 1,239 s each on 16 vCPUs (AMD EPYC).", "optB88-vdW single point on a slab in our DFT code, with a search for lower electronic states, 2 runs (150 to 194 atoms): 234 to 925 s each on 16 vCPUs (AMD EPYC, Intel Xeon).", "RPBE single point on a slab in our DFT code, with a search for lower electronic states, 2 runs (150 to 194 atoms): 158 to 261 s each on 16 vCPUs (AMD EPYC, Intel Xeon).", "rev-vdW-DF2 single point on a slab in our DFT code, with a search for lower electronic states (150 atoms): 92 s on 16 vCPUs (AMD EPYC).", "searches for saddles and their ends with a learned potential, and not DFT (194 atoms): 52 s on one shared H100.", "rev-vdW-DF2 relaxation of a held top in our DFT code, with the learned potential PET-MAD choosing the steps (194 atoms): 738 s on 16 vCPUs (AMD EPYC).", "rev-vdW-DF2 relaxation of a held top in our DFT code, with the learned potential PET-MAD choosing the steps (194 atoms): 965 s on 32 vCPUs (Intel Xeon).", "rev-vdW-DF2 force constants of an adsorbate by finite differences in our DFT code, 8 runs (194 atoms): 2,185 to 3,570 s each on 16 vCPUs (AMD EPYC)."]}